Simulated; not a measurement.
{"formula": "Ba2SiO4", "space_group": "Pnma", "property": "relaxed structure and ground state", "method": {"name": "rVV10", "program": "VASP 6.6.1", "in_general": "The crystal is relaxed with density functional theory in VASP, a plane-wave PAW code, using rVV10, a nonlocal van der Waals functional, with spin. DFT starts from a learned potential's guess (PET-MAD or PET-OMat) where that lies near the starting structure, and from the starting structure too where the guess goes far. A few collinear magnetic orders are tried wherever a moment survives, and the relaxation keeps the starting symmetry unless such an order lowers it. All this is at 0 K, for perfectly ordered crystals, without zero-point energy, spin–orbit coupling or a Hubbard U. VASP gives the energies, forces and stresses, and our own optimiser moves the atoms and the cell, with the stress corrected for the finite cutoff."}, "structure": {"cell": {"a": 7.559, "b": 5.849, "c": 10.312}, "sites": [["Ba", "4c", 0.0076, 0.25, 0.1953], ["Ba", "4c", 0.3386, 0.25, 0.9155], ["Si", "4c", 0.2727, 0.25, 0.5799], ["O", "4c", 0.1923, 0.25, 0.4291], ["O", "4c", 0.4907, 0.25, 0.5833], ["O", "8d", 0.1938, 0.0182, 0.6512]], "relaxed_in": "rVV10", "starting_structure": "a calculated one from the Materials Project", "before_relaxation": {"space_group": "Pnma", "cell": {"a": 7.559, "b": 5.828, "c": 10.284}, "sites": [["Ba", "4c", 0.0081, 0.25, 0.1937], ["Ba", "4c", 0.3398, 0.25, 0.9149], ["Si", "4c", 0.2717, 0.25, 0.5801], ["O", "4c", 0.1927, 0.25, 0.4303], ["O", "4c", 0.4873, 0.25, 0.5839], ["O", "8d", 0.1935, 0.0198, 0.6509]]}}, "values": {"volume_Å3_per_atom": 16.28, "density_g_per_cm3": 5.34, "formation_energy_eV_per_atom": -3.175, "band_gap_eV": 4.67, "least_direct_gap_eV": 4.67, "magnetic_order": "none"}, "notes_on_the_results": {"notes": ["Relaxed Ba₂SiO₄: space group Pnma, 28 atoms in the primitive cell, 16.28 Å³ per atom, 5.34 g/cm³", "Neighbours: Ba1 has 9 O at 2.70 to 3.14 Å. Ba2 has 10 O at 2.63 to 3.23 Å [1 more O at 3.61 Å]. Si has 4 O (3 at 1.65 and 1 at 1.67 Å) [SiO₄ tetrahedron, angles 106 to 113°]. O1 has 1 Si at 1.67 Å and 5 Ba at 2.71 to 3.12 Å. O2 has 1 Si at 1.65 Å and 4 Ba (1 at 2.63, 1 at 2.88 and 2 at 3.14 Å). O3 has 1 Si at 1.65 Å and 5 Ba at 2.70 to 3.23 Å. The shortest Ba–Si distance is 3.28 Å and Ba–Ba 3.82 Å.", "Formation energy: −3.175 eV per atom, from bcc Ba (space group Im-3m), Si (space group Fd-3m) and O₂ molecules.", "Magnetism: no moments survive from a start with parallel spins.", "Band gap (rVV10): 4.67 eV, direct, at Γ."]}, "run_times": {"this_calculation": ["VASP, rVV10 single point, 2 runs (28 atoms): 3.4 min (12 k-points, spin-polarised, light settings) and 5.3 min (48 k-points) on 32 vCPUs (Intel Xeon).", "The learned potential PET-OMat, finite-difference Hessian to precondition DFT's relaxation (28 atoms): 15 s on 4 vCPUs (Intel Xeon).", "VASP, rVV10 relaxation (28 atoms, 12 k-points, 4 steps): 7.2 min on 32 vCPUs (Intel Xeon).", "VASP, rVV10 single point with band energies (28 atoms, 24 k-points, bands at 71 k-points): 6.1 min on 32 vCPUs (AMD EPYC).", "Together these used 12 vCPU-hours."]}}